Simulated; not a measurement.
{"formula": "NbH10C4OS2Cl3", "space_group": "P1", "property": "band gap under pressure", "method": {"name": "r²SCAN+rVV10, from cells of slightly less and more volume with the shape and atoms relaxed, at 0 K", "program": "dft", "known_error": "In our tests of r²SCAN on nine mostly stiff crystals without moments, the gap's dE/d ln V was on average 1.0 eV from the measured one and its dE/dP 7 meV per GPa, though a soft crystal's error per GPa can be many times that."}, "notes": ["Its molecules, chains or layers are only weakly bound to one another, so the modulus, and any slope per GPa, is rough.", "The remaining notes are on the crystal's structure and ground state.", "In a crystal of molecules, the gap in r²SCAN+rVV10 was typically 35 to 45% narrower than by G₀W₀ in our tests."], "caution": "Some of these results are doubtful; see the notes after them.", "structure": {"cell": {"a": 6.739, "b": 6.919, "c": 7.175, "alpha": 109.03, "beta": 98.81, "gamma": 113.83}, "sites": [["Nb", "1a", 0.0095, -0.0006, 0.0018], ["H", "1a", 0.1323, 0.0279, 0.5479], ["H", "1a", 0.2254, 0.8199, 0.551], ["H", "1a", 0.2152, 0.5188, 0.9097], ["H", "1a", 0.3535, 0.6584, 0.7624], ["H", "1a", 0.3883, 0.0555, 0.492], ["H", "1a", 0.4259, 0.4587, 0.8167], ["H", "1a", 0.4852, 0.577, 0.271], ["H", "1a", 0.6899, 0.4353, 0.0376], ["H", "1a", 0.7439, 0.8376, 0.4278], ["H", "1a", 0.8013, 0.482, 0.296], ["C", "1a", 0.2162, 0.9324, 0.4774], ["C", "1a", 0.375, 0.5909, 0.8771], ["C", "1a", 0.6502, 0.6984, 0.2697], ["C", "1a", 0.7794, 0.569, 0.198], ["O", "1a", 0.2776, 0.1001, 0.9802], ["S", "1a", 0.065, 0.7516, 0.2024], ["S", "1a", 0.5957, 0.8378, 0.1091], ["Cl", "1a", 0.109, 0.2961, 0.3386], ["Cl", "1a", 0.8166, 0.1261, 0.8105], ["Cl", "1a", 0.8291, 0.6146, 0.7278]], "relaxed_in": "r²SCAN+rVV10", "starting_structure": "a calculated one from the Materials Cloud three-dimensional crystals database, as copied in the data set Massive Atomic Diversity"}, "values": {"gap_slope_with_pressure_meV_per_GPa": -55.6, "gap_slope_with_log_volume_eV": 0.64, "least_direct_gap_slope_with_log_volume_eV": 0.46, "hydrostatic_bulk_modulus_GPa": 11.5}, "ground_state": {"method": "r²SCAN+rVV10", "program": "dft", "energy_above_hull_meV_per_atom": 48, "band_gap_eV": 2.26, "magnetic_order": "none"}, "notes_on_the_results": {"notes": ["With 2% less and more volume (steps of 0.02 in ln V), and the shape and atoms relaxed, the pressure changes by +0.25 and −0.21 GPa, which is a bulk modulus of 11.5 GPa. Each 1% of volume changes a by 0.38%, b by 0.36% and c by 0.24%, and the angles too.", "The r²SCAN+rVV10 gap changes by −13 meV when squeezed and by +13 meV when stretched, so dE/d ln V is 0.64 eV and dE/dP is −55.6 meV per GPa.", "The least direct gap changes by −9 meV when squeezed and by +9 meV when stretched, so its dE/d ln V is 0.46 eV and its dE/dP is −39.9 meV per GPa.", "A slope of under 1 eV in the volume is within the method's error, so even its sign is unsure."]}, "run_times": {"this_property": ["r²SCAN+rVV10 relaxation in a fixed cell, 11 runs (21 atoms, 150 k-points): from 18 s (4 steps) to 2.0 min (8 steps) on 16 vCPUs, summing to 9.3 min.", "r²SCAN+rVV10 single point with band energies, 3 runs (21 atoms, bands at 69 k-points): from 14 s (36 k-points) to 18 s (48 k-points) on 16 vCPUs (Intel Xeon), summing to 48 s.", "Together these used 2.7 vCPU-hours."]}}